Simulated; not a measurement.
{"formula": "Ba2CuTeO6", "space_group": "C2/m", "property": "relaxed structure and ground state", "method": {"name": "BLYP", "program": "dft", "in_general": "The crystal is relaxed with density functional theory in a plane-wave PAW code, using BLYP, a GGA functional, with spin. DFT starts from a learned potential's guess (PET-MAD or PET-OMat) where that lies near the starting structure, and from the starting structure too where the guess goes far. A few collinear magnetic orders are tried wherever a moment survives, and the relaxation keeps the starting symmetry unless such an order lowers it. All this is at 0 K, for perfectly ordered crystals, without zero-point energy, spin–orbit coupling, a Hubbard U or long-range dispersion forces."}, "structure": {"cell": {"a": 11.195, "b": 5.77, "c": 10.295, "beta": 104.48}, "sites": [["Ba", "4i", 0.1367, 0, 0.4009], ["Ba", "4i", 0.2752, 0, 0.8513], ["Cu", "4i", 0.4222, 0, 0.2095], ["Te", "2a", 0, 0, 0], ["Te", "2d", 0, 0.5, 0.5], ["O", "4i", 0.141, 0, 0.1547], ["O", "4i", 0.3575, 0, 0.5826], ["O", "8j", 0.0926, 0.2477, 0.9245], ["O", "8j", 0.081, 0.2693, 0.6364]], "relaxed_in": "BLYP", "starting_structure": "a calculated one from the Open Quantum Materials Database", "before_relaxation": {"space_group": "C2/m", "cell": {"a": 10.242, "b": 5.714, "c": 10.159, "beta": 108.12}, "sites": [["Ba", "4i", 0.1287, 0, 0.3735], ["Ba", "4i", 0.2848, 0, 0.8555], ["Cu", "4i", 0.4066, 0, 0.2169], ["Te", "2a", 0, 0, 0], ["Te", "2d", 0, 0.5, 0.5], ["O", "4i", 0.1859, 0, 0.1251], ["O", "4i", 0.3626, 0, 0.5949], ["O", "8j", 0.0502, 0.2431, 0.8876], ["O", "8j", 0.1046, 0.2678, 0.6326]]}}, "values": {"volume_Å3_per_atom": 16.1, "density_g_per_cm3": 5.8, "formation_energy_eV_per_atom": -1.777, "band_gap_eV": 0.71, "least_direct_gap_eV": 0.8, "magnetic_order": "antiferromagnetic", "net_spin_moment_μB_per_formula_unit": 0.0, "largest_atomic_spin_moment_μB": 0.52}, "notes_on_the_results": {"notes": ["Relaxed Ba₂CuTeO₆: space group C2/m, 20 atoms in the primitive cell, 16.10 Å³ per atom, 5.80 g/cm³", "Neighbours: Ba1 has 8 O at 2.55 to 3.07 Å [2 more O at 3.54 Å]. Ba2 has 9 O at 2.75 to 3.13 Å [3 more O at 3.74 to 3.79 Å]. Cu has 5 O (2 at 1.98, 2 at 2.08 and 1 at 2.83 Å) [CuO₄ square, angles 80 to 94°; 1 more O at 3.06 Å]. Te1 and Te2 have 6 O at 1.94 to 2.03 Å [TeO₆ octahedron, angles 84 to 96°]. O1 has 1 Te at 1.94 Å and 3 Ba (1 at 2.55 and 2 at 3.04 Å). O2 has 1 Te at 1.99 Å, 4 Ba (1 at 2.70, 2 at 2.89 and 1 at 3.13 Å) and 1 Cu at 2.83 Å. O3 has 1 Cu at 1.98 Å, 1 Te at 2.03 Å (Cu–O–Te 145°) and 2 Ba at 2.75 and 2.82 Å. O4 has 1 Te at 1.98 Å, 1 Cu at 2.08 Å (Te–O–Cu 91°) and 3 Ba (1 at 2.83, 1 at 3.07 and 1 at 3.10 Å). The shortest Cu–Te distance is 2.90 Å and Ba–Cu 3.59 Å.", "DFT ends in this structure both from the starting structure and from a learned potential's guess.", "Formation energy: −1.777 eV per atom, from bcc Ba (space group Im-3m), fcc Cu (space group Fm-3m), trigonal Te (space group P3_121) and O₂ molecules.", "Magnetism: antiferromagnetic, with no net moment. Spins are parallel out to 5.04 Å, and opposed in all of the Cu–Cu pairs at 5.77 Å and in 2/3 at 5.79 Å. The spins form (1 1 −1) layers 2.0 to 2.7 Å apart, two up and two down. The moments within atomic spheres, whose radii are about 0.4 of each atom's shortest bond and so grow with it, are Cu ±0.52, O3 ±0.07, O4 ±0.09 μB.", "This is the lowest state found from 18 collinear starts. On the structure relaxed from parallel spins, rougher runs with fewer k-points give the states these energies in meV per Cu, by the share of Cu–Cu pairs that are opposed: this order (none at 5.04 Å, all at 5.77 Å and 2/3 at 5.79 Å), −22; all at 5.04 Å, all at 5.77 Å and 2/3 at 5.79 Å, −22; all at 5.04 Å, all at 5.77 Å and 1/3 at 5.79 Å, −14.0; none at 5.04 Å, all at 5.77 Å and 1/3 at 5.79 Å, −12.9; parallel, 0. With the full k-points, and relaxed only where that promised a gain, this state lies 22 meV per Cu below parallel spins. Relaxing this order promised next to no gain, so its structure is the one to which the parallel start relaxed. The list leaves out further states, from −10.4 up.", "Band gap (BLYP): 0.71 eV, indirect. The least direct gap is 0.80 eV. That is in the zone of the magnetic cell, which is twice as large as the crystal's primitive cell and folds its bands."]}, "run_times": {"this_calculation": ["BLYP single point, 12 runs (20 atoms): from 7 s (48 k-points, light settings) to 29 s (64 k-points, spin-polarised, light settings) on 4 vCPUs (AMD EPYC), summing to 3.4 min.", "BLYP single point, 18 runs (spin-polarised): from 9 s (40 atoms, 24 k-points, light settings) to 76 s (40 atoms, 72 k-points) on 16 vCPUs, summing to 6.2 min.", "BLYP relaxation, 4 runs (20 atoms, spin-polarised): from 10 s (64 k-points, 2 steps) to 19 s (30 k-points, 2 steps) on 16 vCPUs, summing to 56 s.", "BLYP single point with band energies, 2 runs (40 atoms, 72 k-points, spin-polarised): 70 s (bands at 83 k-points) and 1.7 min (bands at 134 k-points) on 16 vCPUs (AMD EPYC).", "Together these used 2.9 vCPU-hours."]}}